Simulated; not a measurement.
{"material": "monolayer PtSe₂ on Rh(100)", "family": "contacts to monolayer semiconductors", "design": {"channel": "PtSe2", "contact": "Rh", "face": "(100)"}, "system": "monolayer PtSe₂ on Rh(100)", "channel": "PtSe₂", "contact": "Rh", "contact_structure": "fcc", "contact_face": "(100)", "method": "One unstrained sheet on a slab of the contact, relaxed in r²SCAN+rVV10 by our DFT code, with 0.1 eV of Gaussian smearing, from a structure that the learned potential PET-MAD had chosen and relaxed. The free sheet's HSE06 band edges, with spin–orbit shifts from r²SCAN in VASP, are placed by the electrostatic potential at the sheet's innermost atoms. The values are the cells' weighted mean.", "check_against_measurements": {"summary": "Against published spectra of 18 monolayers on clean conductors (such as those of Bruix et al.), hole barriers were 0.20 eV off (root mean square, and 0.64 at worst), and the change from one channel to another 0.13 eV off, while three monolayer transistors' electron barriers (Xing et al. and Liu et al.) were 0.16 to 0.63 eV under the calculated ones. The change from one contact to another is much less sure: in those spectra it was 0.23 eV off, no better than predicting no change (0.20), and in devices, mostly of thicker flakes that were calculated as one sheet, it was 0.34 eV off against 0.42, a gain that rests on one laboratory's series, with only 5 of 14 large calculated changes measured at half their size or more. One more measured contact gave no result, as its relaxation didn't settle. A later comparison, with one spectrum each of MoSSe, WSSe, PtTe₂, phosphorene, arsenene and PbI₂ (such as that of Sakano et al.), was worse: their hole barriers were 0.38 eV off (0.73 for phosphorene), and a change of channel 0.41 eV, against 0.73 for predicting none. Beyond those, only the dichalcogenides of Mo and W, PtSe₂, InSe and GaSe were compared. The other properties, the metallic compounds and most of the other contacts weren't.", "properties": {"electron barrier": {"bar": "missed, with an error of 0.23 eV in a change of contact in spectra, against 0.20 for predicting no change, though it met the bar in devices and, over all the spectra, for a change of channel", "least_change_taken_as_resolved": "0.45 eV"}, "hole barrier": {"bar": "missed, with an error of 0.23 eV in a change of contact in spectra, against 0.20 for predicting no change, though it met the bar in devices and, over all the spectra, for a change of channel", "least_change_taken_as_resolved": "0.45 eV"}}, "failed": {"a barrier's change between two contacts, against spectra": "an error in a change of 0.23 eV, against a bar of 0.40 and 0.20 for predicting no change, though it beat that against devices"}}, "limits": "This is an ideal, clean and static contact to an undoped sheet, unlike a metal that is evaporated straight onto one. The free sheet's edges are moved rigidly, which leaves out the contact's screening of the gap and the mixing of their states. Barriers read from transistors can be far lower. Only pure Fe, Co and Ni have spin, and no charge density wave is looked for, though a contact's free top layer can relax into one. The sheet can shift one thin slab's work function by up to about 0.3 eV.", "caution": "Some of these results are doubtful; see the notes after them.", "definitions": "The electron barrier is the sheet's conduction edge less the Fermi level, and the hole barrier the Fermi level less its valence edge. The spacing is between the two facing planes of atoms. The work of separation parts the two without letting either relax.", "free_sheet": {"structure": "1T", "lattice_A": [3.684, 3.684], "ionisation_energy_eV": 5.874, "electron_affinity_eV": 4.133}, "values": {"electron_barrier_eV": 1.107, "hole_barrier_eV": 0.634, "work_function_of_slab_underside_eV": 5.208, "vacuum_level_change_on_adding_sheet_eV": -0.14, "rigid_work_of_separation_J_per_m2": 2.003, "spacing_between_outer_planes_A": 2.159}, "cells": [{"contact_thickness": "5 planes", "contact_strains": [0.011, -0.0272], "area_A2": 35.27, "weight": 0.5, "values": {"electron_barrier_eV": 1.114, "hole_barrier_eV": 0.627, "work_function_of_slab_underside_eV": 5.218, "vacuum_level_change_on_adding_sheet_eV": -0.144, "rigid_work_of_separation_J_per_m2": 1.96, "spacing_between_outer_planes_A": 2.158}, "largest_force_eV_per_A": 0.011, "structure_from_learned_potential": {"cell_A": [[3.684, 0.0, 0.0], [-1.842, 9.572, 0.0], [0.0, 0.0, 26.516]], "symbols": ["Pt", "Se", "Se", "Pt", "Se", "Se", "Pt", "Se", "Se", "Rh", "Rh", "Rh", "Rh", "Rh", "Rh", "Rh", "Rh", "Rh", "Rh", "Rh", "Rh", "Rh", "Rh", "Rh", "Rh", "Rh", "Rh", "Rh", "Rh", "Rh", "Rh", "Rh", "Rh", "Rh"], "positions_A": [[1.124, 3.992, 18.132], [1.125, 6.152, 19.403], [2.892, 5.014, 16.694], [2.987, 7.192, 18.03], [2.99, 9.27, 19.456], [4.861, 8.309, 16.673], [1.14, 10.374, 18.144], [1.138, 12.516, 19.516], [3.014, 11.448, 16.828], [1.838, 1.917, 14.552], [0.003, 0.0, 14.584], [1.85, 5.745, 14.546], [-0.003, 3.832, 14.597], [0.015, 7.648, 14.57], [0.0, 1.914, 12.69], [1.842, 0.0, 12.69], [0.0, 5.744, 12.69], [1.842, 3.829, 12.69], [1.842, 7.658, 12.69], [1.842, 1.914, 10.769], [0.0, 0.0, 10.769], [1.842, 5.744, 10.769], [0.0, 3.829, 10.769], [0.0, 7.658, 10.769], [0.0, 1.914, 8.841], [0.0, 9.572, 8.841], [0.0, 5.744, 8.841], [1.842, 3.829, 8.841], [1.842, 7.658, 8.841], [1.842, 1.914, 7.0], [0.0, 0.0, 7.0], [1.842, 5.744, 7.0], [0.0, 3.829, 7.0], [0.0, 7.658, 7.0]]}, "structure_after_dft": {"cell_A": [[3.684, 0.0, 0.0], [-1.842, 9.572, 0.0], [0.0, 0.0, 26.516]], "symbols": ["Pt", "Se", "Se", "Pt", "Se", "Se", "Pt", "Se", "Se", "Rh", "Rh", "Rh", "Rh", "Rh", "Rh", "Rh", "Rh", "Rh", "Rh", "Rh", "Rh", "Rh", "Rh", "Rh", "Rh", "Rh", "Rh", "Rh", "Rh", "Rh", "Rh", "Rh", "Rh", "Rh"], "positions_A": [[1.142, 3.996, 18.121], [1.15, 6.16, 19.362], [2.934, 5.006, 16.691], [3.018, 7.194, 18.004], [3.009, 9.266, 19.41], [4.889, 8.301, 16.655], [1.147, 10.374, 18.124], [1.151, 12.516, 19.477], [3.013, 11.451, 16.832], [1.857, 1.914, 14.558], [0.009, 0.009, 14.568], [1.838, 5.751, 14.551], [-0.005, 3.828, 14.579], [-0.001, 7.64, 14.584], [0.0, 1.914, 12.693], [1.842, 0.0, 12.693], [0.0, 5.744, 12.693], [1.842, 3.829, 12.693], [1.842, 7.658, 12.693], [1.842, 1.914, 10.774], [0.0, 0.0, 10.774], [1.842, 5.744, 10.774], [0.0, 3.829, 10.774], [0.0, 7.658, 10.774], [0.0, 1.914, 8.851], [0.0, 9.572, 8.851], [0.0, 5.744, 8.851], [1.842, 3.829, 8.851], [1.842, 7.658, 8.851], [1.842, 1.914, 7.013], [0.0, 0.0, 7.013], [1.842, 5.744, 7.013], [0.0, 3.829, 7.013], [0.0, 7.658, 7.013]]}}, {"contact_thickness": "6 planes", "contact_strains": [0.011, -0.0272], "area_A2": 35.27, "weight": 0.5, "values": {"electron_barrier_eV": 1.1, "hole_barrier_eV": 0.641, "work_function_of_slab_underside_eV": 5.198, "vacuum_level_change_on_adding_sheet_eV": -0.135, "rigid_work_of_separation_J_per_m2": 2.047, "spacing_between_outer_planes_A": 2.161}, "largest_force_eV_per_A": 0.023, "structure_from_learned_potential": {"cell_A": [[3.684, 0.0, 0.0], [-1.842, 9.572, 0.0], [0.0, 0.0, 28.436]], "symbols": ["Pt", "Se", "Se", "Pt", "Se", "Se", "Pt", "Se", "Se", "Rh", "Rh", "Rh", "Rh", "Rh", "Rh", "Rh", "Rh", "Rh", "Rh", "Rh", "Rh", "Rh", "Rh", "Rh", "Rh", "Rh", "Rh", "Rh", "Rh", "Rh", "Rh", "Rh", "Rh", "Rh", "Rh", "Rh", "Rh", "Rh", "Rh"], "positions_A": [[1.145, 6.551, 20.065], [1.143, 8.691, 21.436], [3.019, 7.624, 18.749], [2.971, 9.742, 20.053], [2.971, 11.899, 21.327], [4.738, 10.764, 18.615], [1.148, 12.94, 19.954], [1.153, 15.021, 21.378], [3.021, 14.056, 18.596], [1.851, 1.916, 16.466], [-0.004, 0.003, 16.517], [1.845, 5.743, 16.504], [0.015, 3.819, 16.49], [-0.006, 7.66, 16.472], [0.0, 1.914, 14.611], [1.842, 0.0, 14.611], [0.0, 5.744, 14.611], [1.842, 3.829, 14.611], [1.842, 7.658, 14.611], [1.842, 1.914, 12.693], [0.0, 0.0, 12.693], [1.842, 5.744, 12.693], [0.0, 3.829, 12.693], [0.0, 7.658, 12.693], [0.0, 1.914, 10.762], [0.0, 9.572, 10.762], [0.0, 5.744, 10.762], [1.842, 3.829, 10.762], [1.842, 7.658, 10.762], [1.842, 1.914, 8.842], [0.0, 0.0, 8.842], [1.842, 5.744, 8.842], [0.0, 3.829, 8.842], [0.0, 7.658, 8.842], [0.0, 1.914, 7.0], [1.842, 0.0, 7.0], [0.0, 5.744, 7.0], [1.842, 3.829, 7.0], [1.842, 7.658, 7.0]]}, "structure_after_dft": {"cell_A": [[3.684, 0.0, 0.0], [-1.842, 9.572, 0.0], [0.0, 0.0, 28.436]], "symbols": ["Pt", "Se", "Se", "Pt", "Se", "Se", "Pt", "Se", "Se", "Rh", "Rh", "Rh", "Rh", "Rh", "Rh", "Rh", "Rh", "Rh", "Rh", "Rh", "Rh", "Rh", "Rh", "Rh", "Rh", "Rh", "Rh", "Rh", "Rh", "Rh", "Rh", "Rh", "Rh", "Rh", "Rh", "Rh", "Rh", "Rh", "Rh"], "positions_A": [[1.145, 6.548, 20.027], [1.148, 8.687, 21.383], [3.01, 7.628, 18.736], [2.98, 9.744, 20.029], [2.983, 11.903, 21.276], [4.772, 10.758, 18.603], [1.17, 12.941, 19.919], [1.165, 15.018, 21.316], [3.04, 14.043, 18.566], [1.841, 1.918, 16.461], [-0.004, 0.002, 16.488], [1.852, 5.751, 16.476], [-0.001, 3.817, 16.482], [0.013, 7.658, 16.464], [0.0, 1.914, 14.601], [1.842, 0.0, 14.601], [0.0, 5.744, 14.601], [1.842, 3.829, 14.601], [1.842, 7.658, 14.601], [1.842, 1.914, 12.7], [0.0, 0.0, 12.7], [1.842, 5.744, 12.7], [0.0, 3.829, 12.7], [0.0, 7.658, 12.7], [0.0, 1.914, 10.774], [0.0, 9.572, 10.774], [0.0, 5.744, 10.774], [1.842, 3.829, 10.774], [1.842, 7.658, 10.774], [1.842, 1.914, 8.863], [0.0, 0.0, 8.863], [1.842, 5.744, 8.863], [0.0, 3.829, 8.863], [0.0, 7.658, 8.863], [0.0, 1.914, 7.026], [1.842, 0.0, 7.026], [0.0, 5.744, 7.026], [1.842, 3.829, 7.026], [1.842, 7.658, 7.026]]}}], "notes_on_the_results": {"notes": ["the sheet is bound by over 2 J/m², so mixed states probably fill its gap, and the barriers only say where the free sheet's edges would lie"]}, "run_times": ["starting structure from the learned potential PET-MAD, 2 runs (34 to 39 atoms): 31 to 34 s each on 16 vCPUs (AMD EPYC).", "r²SCAN+rVV10 relaxation in our DFT code, 2 runs (34 to 39 atoms): 94 to 124 s each on 16 vCPUs (AMD EPYC, Intel Xeon).", "r²SCAN+rVV10 single point in our DFT code, 2 runs (34 to 39 atoms): 115 to 148 s each on 16 vCPUs (Intel Xeon).", "r²SCAN+rVV10 single points on the whole and its two parts in our DFT code, 2 runs (34 to 39 atoms): 59 to 94 s each on 16 vCPUs (AMD EPYC, Intel Xeon)."]}